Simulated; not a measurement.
{"formula": "Rb2NbOF5", "space_group": "I4mm", "property": "orbital make-up of the electronic states", "method": {"name": "r²SCAN, with Löwdin's projections of the states", "program": "our DFT code", "known_error": "In our tests on 61 crystals, our DFT code and VASP agreed within 0.05 eV on a centre and 1 point on a share nine times in ten, but another choice of orbitals often changes a share by 10 to 60% of itself, and typically moves a centre by 0.1 eV, or by 0.3 for an early metal's d and 0.7 for a metal's p."}, "notes": ["Our DFT code projects the states on free atoms' orbitals, made orthogonal by Löwdin's method, and our own script averages over energy, so counts and shares are approximate.", "A shell's centre is the mean energy of the middle 80% of its filled states, over all its element's atoms, and its marks are the means around their 10% and 90% points. Its count includes its share of the bonds, so a formally empty shell has one too.", "What a shell has below the lowest energy that is counted, as in the 2s bands of N, O and F, is left out, so its count can be short.", "Energies are from the valence-band top, and states are counted down to −12 eV, or −17 for Rb 4p. A shell may have gaps between its marks, so its centre is a mean and needn't be a level. Weight in a distant band can pull a mark far out, and the centre too.", "The shares of the highest filled and the lowest empty state are means over any states that are degenerate with them. Those within 0.3 eV can differ, since a flatter band nearby can outweigh that state.", "The rest of the states lies in shells that aren't named, such as most elements' outer s, or in no orbital, as between the atoms. Most metals' empty p shells aren't projected on, so their neighbours' counts and shares take in part of that weight.", "These states are calculated without spin–orbit coupling, which would split Rb 4p.", "The remaining notes are on the crystal's structure and ground state.", "In a wide-gap oxide of Ti, V, Nb, Ta, Mo or W, the gap in r²SCAN is typically 0 to 15% below the measured edge of absorption, by our tests."], "values": {"filled_shells": {"Rb 4p": {"electrons_per_atom": 6.0, "centre_eV": -7.44, "lower_mark_eV": -7.5, "upper_mark_eV": -7.3}, "Nb 4d": {"electrons_per_atom": 2.4, "centre_eV": -3.06, "lower_mark_eV": -4.0, "upper_mark_eV": -0.5}, "O 2p": {"electrons_per_atom": 4.8, "centre_eV": -0.39, "lower_mark_eV": -2.4, "upper_mark_eV": 0.0}, "F 2p": {"electrons_per_atom": 5.6, "centre_eV": -2.15, "lower_mark_eV": -3.6, "upper_mark_eV": -0.8}}, "shares_within_0.3_eV_of_the_valence_band_top_percent": {"O 2p": 64, "F 2p": 27, "Nb 4d": 6, "the rest": 4}, "shares_within_0.3_eV_of_the_conduction_band_bottom_percent": {"Nb 4d": 75, "F 2p": 20, "the rest": 5}, "shares_of_the_highest_filled_state_percent": {"O 2p": 60, "F 2p": 32, "Nb 4d": 3, "the rest": 5}, "shares_of_the_lowest_empty_state_percent": {"Nb 4d": 73, "F 2p": 21, "the rest": 7}}, "structure": {"cell": {"a": 5.991, "c": 9.407}, "sites": [["Rb", "4b", 0, 0.5, 0], ["Nb", "2a", 0, 0, 0.2525], ["O", "2a", 0, 0, 0.4395], ["F", "2a", 0, 0, 0.0301], ["F", "8c", 0.2286, 0.2286, 0.2292]], "relaxed_in": "r²SCAN", "starting_structure": "a calculated one from the Alexandria database"}, "ground_state": {"method": "r²SCAN", "program": "our DFT code", "energy_above_hull_meV_per_atom": 30, "magnetic_order": "none"}, "notes_on_the_results": {"notes": ["The highest energy at which Rb 4p holds most of the states is −7.25 eV, and the next band begins 3.10 eV above that."]}, "run_times": {"this_property": ["Our DFT code, r²SCAN single point with density of states (9 atoms, 6×6×6 k-mesh, 12×12×12 k-mesh for the density of states): 25 s on 16 vCPUs (Intel Xeon)."]}}